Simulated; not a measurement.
{"formula": "Na3MnSb2Se6", "space_group": "C2/m", "property": "band gap", "method": {"name": "HSE06, without phonons or spin–orbit coupling", "program": "dft", "known_error": "In our tests HSE06 left no gap in two magnets that are measured to have one of about 1 eV or more."}, "notes": ["The calculation keeps the crystal's symmetry, so it could miss a gap that needs orbitals or charges to order, or atoms to pair.", "The remaining notes are on the crystal's structure and ground state.", "Without a U, r²SCAN can turn an insulating sulfide or selenide with moments into a metal, as r²SCAN did GaV₄S₈ in our tests, though most such metals had no gap in HSE06 either.", "r²SCAN can give a metal moments that are too large, or that the real one lacks, and can choose the wrong order."], "caution": "The crystal's structure or ground state is in some doubt; see the notes after the results.", "values": {"band_gap_eV": 0.0}, "structure": {"cell": {"a": 6.95, "b": 12.036, "c": 7.361, "beta": 108.39}, "sites": [["Na", "2a", 0, 0, 0], ["Na", "4g", 0, 0.3255, 0], ["Mn", "2d", 0, 0.5, 0.5], ["Sb", "4h", 0, 0.1658, 0.5], ["Se", "4i", 0.254, 0, 0.7272], ["Se", "8j", 0.2349, 0.3394, 0.7235]], "relaxed_in": "r²SCAN", "starting_structure": "a calculated one from the Alexandria database"}, "ground_state": {"method": "r²SCAN", "program": "dft", "energy_above_hull_meV_per_atom": 35, "band_gap_eV": 0.0, "band_gap_with_spin_orbit_eV": 0.0, "magnetic_order": "ferromagnetic", "kind_of_order_is_decided_in_this_method": false}, "notes_on_the_results": {"notes": ["It isn't counted as a half-metal in HSE06: the minority spin has a gap of 1.77 eV, but the Fermi level lies at or beyond its lower edge.", "The remaining notes are on the crystal's structure and ground state.", "The magnetic order is undecided, since the lowest states are too close to rank with confidence.", "The ground state's Fermi level lies about 0.3 eV below a gap of about 1.4 eV, with 1 hole between them for every 12 atoms."]}, "run_times": {"this_property": ["HSE06 single point with band energies (12 atoms, 63 k-points, bands at 12 k-points, spin-polarised): 2.6 min on 16 vCPUs (Intel Xeon).", "HSE06 single point with band energies (12 atoms, 63 k-points, bands at 12 k-points, spin-polarised): 1.8 min on 32 vCPUs (Intel Xeon).", "PBEsol+U single point, 2 runs (12 atoms, 12 k-points, spin-polarised): 11 s each on 4 vCPUs (Intel Xeon).", "PBEsol+U search for the lowest filling of the orbitals (12 atoms, 12 k-points, spin-polarised, light settings): 14 s on 4 vCPUs (Intel Xeon).", "Together these used 1.7 vCPU-hours."]}}